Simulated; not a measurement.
{"formula": "CoPdPt2", "space_group": "R3m", "property": "magnetic ground state among collinear orders", "method": {"name": "r²SCAN", "program": "dft", "known_error": "On metals of V to Ni other than oxides and halides in our tests, it told rightly whether a magnet has a net moment or is an antiferromagnet in 82 of 96, made strong magnets' net moments 14% too large on average, and gave moments to 13 of 22 that have no magnetic order. Its competing phases and elements may have used any of our builds. Put on one zero, their energies agreed within 0.13 meV per atom in nine of ten, but about one magnetic run in fifty ended in another state."}, "notes": ["The moments are spins alone, and a site's is that within a sphere whose radius is about 0.4 of its atom's shortest bond.", "A label such as Pt1 counts that element's sites, in the structure's order.", "The values with spin–orbit coupling rest on a further run, with no atom moved and the spins started along c. All the others leave it out.", "Moments that are too large can reverse the polarisation's sign, as they do in iron.", "r²SCAN puts the magnetic metals Cr, Fe and Co too low in energy beside many of their compounds, so one that has been made can seem unstable, most of all where that element is among its competing phases.", "In our tests r²SCAN made most magnetic metals' net moments too large, a few by over half. A weak moment can be several times too large, and even a large one may not be real."], "caution": "Some of these results are doubtful; see the notes after them.", "structure": {"cell": {"a": 2.734, "c": 26.527}, "sites": [["Co", "3a", 0, 0, 0], ["Pd", "3a", 0, 0, 0.1668], ["Pt", "3a", 0, 0, 0.5889], ["Pt", "3a", 0, 0, 0.7446]], "relaxed_in": "r²SCAN", "starting_structure": "a calculated one from the Alexandria database"}, "values": {"magnetic_order": "ferromagnetic", "kind_of_order_is_decided_in_this_method": true, "net_moment_μB_per_formula_unit": 3.21, "magnetisation_T": 0.65, "site_moments_μB": {"Co": 2.29, "Pd": 0.33, "Pt1": 0.37, "Pt2": 0.38}, "spin_polarisation_at_fermi_level_percent": -63, "with_spin_orbit": {"sizes_of_spin_moments_μB": {"Co": 2.27, "Pd": 0.33, "Pt": 0.36}, "net_spin_moment_μB_per_formula_unit": 3.17}, "without_it_on_the_same_k_points": {"sizes_of_spin_moments_μB": {"Co": 2.28, "Pd": 0.34, "Pt": 0.38}, "net_spin_moment_μB_per_formula_unit": 3.24}, "list_of_orders": [{"order": "parallel spins", "energy_meV_per_magnetic_atom": 0}, {"order": "spins opposed in none of the Co–Co pairs at 2.73 Å, none at 4.73 Å and half at 9.00 Å", "energy_meV_per_magnetic_atom": 8.0}, {"order": "spins opposed in none of the Co–Co pairs at 2.73 Å, none at 4.73 Å and all at 9.00 Å", "energy_meV_per_magnetic_atom": 14.1}, {"order": "spins opposed in 1/3 of the Co–Co pairs at 2.73 Å, 2/3 at 4.73 Å and 5/6 at 9.00 Å", "energy_meV_per_magnetic_atom": 113}]}, "ground_state": {"method": "r²SCAN", "program": "dft", "energy_above_hull_meV_per_atom": 41}, "notes_on_the_results": {"notes": ["By their coarse meshes of k-points, the list's energies can be several meV off.", "The polarisation is averaged over about 0.1 eV, and is negative since it favours the minority spin.", "The crystal lies 41 meV per atom above another structure of this formula, one built by analogy with a form of CoNiPt₂, in space group P4/mmm.", "This is the lowest state found from nine collinear starts. The list's distances and energies, per Co, are from rougher runs with fewer k-points, on the structure relaxed from parallel spins. With the two compared states relaxed and with the full k-points, the best other state of short period (spins opposed in none of the pairs at 2.73 Å, none at 4.73 Å and all at 9.00 Å) lies 15.0 meV per Co higher. An order that turns over less often, as with two layers up and two down, or unevenly, as with one spin in four, lies closer to parallel spins, at +7.7 meV per Co with the full k-points, but isn't counted as the best other state. The list leaves out further states, from +159 up."]}}